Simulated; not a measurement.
{"formula": "CsCdFe2Cl8", "space_group": "P-1", "property": "effective masses", "method": {"name": "r²SCAN+U+rVV10 without spin–orbit coupling or phonons, as the bare bands' conductivity masses, averaged over each edge's carriers at 300 K", "program": "The DFT code and BoltzTraP2 26.3.1"}, "notes": ["A carrier's mass is the harmonic mean over directions.", "The distance to the next band is the least at one k-point, among the states within 0.1 eV of the edge.", "A density-of-states mass is that of one band with both spins which would hold as many carriers.", "The moments are held in their order, which a real crystal may have lost at 300 K. Another order, even of nearly the same energy, can halve or double a heavy mass.", "Values are capped at 50 mₑ. A heavier mass is only rough, and the interpolation's noise can make it far too light.", "These masses can depend strongly on the U, and with the same U two codes differed by a quarter in one of our tests. Real carriers in such a crystal may hop as small polarons, which are left out.", "Coordinates of k are in the reciprocal axes of the conventional cell.", "The remaining notes are on the crystal's structure and ground state.", "In our tests on five chlorides and bromides, the gap in r²SCAN with a U was up to 1.5 eV too narrow.", "r²SCAN+U+rVV10 can choose the wrong magnetic order, or give one to a crystal that really has none.", "With a U, an order of the d orbitals can distort a crystal far more than it really does."], "caution": "Some of these results are doubtful; see the notes after them.", "structure": {"cell": {"a": 6.412, "b": 9.812, "c": 11.02, "alpha": 112.08, "beta": 90.22, "gamma": 90.49}, "sites": [["Cs", "1a", 0, 0, 0], ["Cs", "1f", 0.5, 0, 0.5], ["Cd", "1e", 0.5, 0.5, 0], ["Cd", "1g", 0, 0.5, 0.5], ["Fe", "2i", 0.0003, 0.257, 0.7555], ["Fe", "2i", 0.4954, 0.2551, 0.2519], ["Cl", "2i", 0.0062, 0.0085, 0.6738], ["Cl", "2i", 0.1657, 0.659, 0.3935], ["Cl", "2i", 0.1697, 0.661, 0.0447], ["Cl", "2i", 0.1753, 0.6673, 0.7312], ["Cl", "2i", 0.3133, 0.3264, 0.115], ["Cl", "2i", 0.3434, 0.3284, 0.4466], ["Cl", "2i", 0.3519, 0.3328, 0.7748], ["Cl", "2i", 0.4971, 0.0149, 0.1699]], "relaxed_in": "r²SCAN+U+rVV10 (U = 2.5 eV on Fe)", "starting_structure": "a calculated one from the Alexandria database"}, "values": {"electron_mass_mₑ": 26, "electron_masses_by_direction_mₑ": {"along a": 9.7, "at 10° from the normal to the ab plane": "over 50", "at 10° from b": "over 50"}, "electron_density_of_states_mass_mₑ": 11, "effective_density_of_conduction_states_at_300_K_per_cm3": 9.6e+20, "conduction_bottom_at": "zone-boundary point k = (0.5, −0.5, 0.5)", "distance_to_the_next_conduction_band_of_its_spin_eV": 0.0, "distance_to_the_conduction_bottom_of_the_other_spin_eV": 2.27, "hole_mass_mₑ": 20, "hole_masses_by_direction_mₑ": {"at 2° from the normal to the bc plane": 11, "along [011]": 26, "at 6° from [01−1]": "over 50"}, "hole_density_of_states_mass_mₑ": 6.9, "effective_density_of_valence_states_at_300_K_per_cm3": 4.6e+20, "valence_top_at": "Γ", "distance_to_the_next_valence_band_of_its_spin_eV": 0.0, "distance_to_the_valence_top_of_the_other_spin_eV": 1.06}, "ground_state": {"method": "r²SCAN+U+rVV10", "program": "dft", "energy_above_hull_meV_per_atom": 58, "magnetic_order": "ferromagnetic", "kind_of_order_is_decided_in_this_method": false}, "notes_on_the_results": {"notes": ["Electrons, whose edge lies at the zone-boundary point k = (0.5, −0.5, 0.5): 9.65 mₑ along a, 93 at 10° from the normal to the ab plane and 350 at 10° from b, with a harmonic mean of 25.6. Their density-of-states mass, that of one band with both spins which would hold as many carriers as all their valleys do, is 11.3 mₑ. At the edge's own wavevector, the next band of its spin lies 0.01 eV higher. Among the states within 0.1 eV of the edge, that vertical distance falls to zero. The other spin's edge lies about 2.27 eV higher.", "Holes, whose edge lies at Γ: 10.8 mₑ at 2° from the normal to the bc plane, 26.1 along [011] and 52 at 6° from [01−1], with a harmonic mean of 20.0. Their density-of-states mass, that of one band with both spins which would hold as many carriers as all their valleys do, is 6.91 mₑ. At the edge's own wavevector, the next band of its spin lies 0.08 eV lower. Among the states within 0.1 eV of the edge, that vertical distance falls to zero. The other spin's edge lies about 1.06 eV lower.", "The gap of these bands, 0.71 eV, is well under HSE06's, 1.21, but HSE06 can overstate the gaps of such compounds, so either may be the nearer.", "The remaining notes are on the crystal's structure and ground state.", "The crystal's relaxation began in space group R-3 with 12 atoms in the primitive cell, and didn't keep that symmetry.", "The magnetic order is undecided, since the lowest states are too close to rank with confidence.", "The gap depends on the order: in r²SCAN+U+rVV10 and on the same k-points, another state, with opposed spins and no net moment, has a gap that is 0.10 eV wider."], "on_the_method": {"known_error": "We have no test on magnets or on bands as narrow as its electrons' and holes', whose masses depend strongly on the functional and the U, and whose real carriers often hop as small polarons."}}, "run_times": {"this_property": ["r²SCAN+U+rVV10 single point with band energies, 4 runs (24 atoms, 60 k-points, spin-polarised): from 1.9 min (bands at 50 k-points) to 3.1 min (bands at 320 k-points) on 16 vCPUs (Intel Xeon), summing to 10 min.", "BoltzTraP2, band interpolation and Boltzmann transport (24 atoms, 12 bands, 96 irreducible k-points): 5 s on 4 vCPUs (Intel Xeon).", "Together these used 2.7 vCPU-hours."]}}